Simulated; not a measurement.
{"formula": "La4B2N5", "space_group": "C2/m", "property": "optical response and colour of a metal", "method": {"name": "r²SCAN", "program": "dft", "known_error": "In our tests on 21 metals, its reflectance near 633 nm missed the measured one by 4 percentage points in the median, but by 19 to 28 in copper, TiN and AuAl₂, and in an earlier test by 38 in VN."}, "notes": ["The spectrum is that of independent particles, without local fields or spin–orbit coupling. The free electrons' damping isn't calculated, but taken as 0.1 eV. The transitions between bands are smeared by 0.1 eV, and their lifetimes, which would smooth peaks and dips, are left out.", "A reflectance is a flat surface's at normal incidence, and the colour is that of its mirror reflection in daylight. They and ε are means over polarisations. The film is free-standing and has that mean ε, and the sunlight is AM1.5G. The sphere is far smaller than the wavelength, and a value for a range is a mean over photon energy.", "r²SCAN misplaces the f levels of La, so the transitions from or to them are unreliable.", "The lowest plasmon is taken as the first energy at which ε₁ rises through zero with an ε₂ under 2, or under 5 if that zero is sharp. The strongest peak of energy loss can lie far higher."], "values": {"unscreened_plasma_energy_of_free_electrons_eV": 1.98, "least_unscreened_plasma_energy_over_polarisations_eV": 1.04, "polarisation_of_plasmon_and_onset": "in the direction in which the crystal conducts best", "lowest_plasmon_eV": 0.86, "interband_onset_eV": 0.87, "width_of_clear_window_above_plasmon_eV": 0.01, "reflectance_percent": {"450 nm": 25, "550 nm": 24, "633 nm": 23, "650 nm": 22}, "permittivity_at_633_nm": {"ε1": 7.0, "ε2": 3.0}, "interband_ε2": {"0.5 eV": 0.01, "0.75 eV": 1.2, "1 eV": 9.2, "1.25 eV": 5.5, "1.5 eV": 3.2, "2 eV": 3.0, "3 eV": 4.8, "5 eV": 6.7}, "colour_CIELAB": {"L*": 56, "a*": -1, "b*": -3, "C*": 3}, "sunlight_absorbed_by_an_opaque_piece_percent": 73, "daylight_through_a_10_nm_film_percent": 65, "width_of_hyperbolic_range_eV": 0.48, "absorption_of_a_small_sphere_in_water_um2_per_um3": {"400 to 700 nm": 7.6, "700 to 1350 nm": 6.4}, "mean_interband_ε2_from_800_to_2500_nm": 4.1}, "structure": {"cell": {"a": 12.646, "b": 3.681, "c": 9.173, "beta": 129.52}, "sites": [["La", "4i", 0.0765, 0, 0.3435], ["La", "4i", 0.3121, 0, 0.8857], ["B", "4i", 0.4115, 0, 0.3901], ["N", "2a", 0, 0, 0], ["N", "4i", 0.2998, 0, 0.4003], ["N", "4i", 0.3829, 0, 0.2063]], "relaxed_in": "r²SCAN", "starting_structure": "a calculated one from the Materials Project"}, "ground_state": {"method": "r²SCAN", "program": "dft", "energy_above_hull_meV_per_atom": 0, "magnetic_order": "none"}, "notes_on_the_results": {"notes": ["The free electrons' plasma energy is 1.98 eV (2.8 along b, 1.7 at 6° from a and 1.0 nearly perpendicular to the ab plane). The plasmon is given for light polarised in the direction in which the crystal conducts best. With the transitions between bands, the lowest plasmon lies at 0.86 eV, where that polarisation's ε₁ rises through zero and ε₂, with the free electrons' part, is 2.1. With such a loss a zero counts only if its width is under a fifth of its energy, and this one's width is 0.14 eV, which depends on the assumed damping.", "Up to 8 eV, the mean ε₂ of the transitions between bands has local peaks of 9.4 at 1.1 eV, 5.1 at 3.1 eV and 6.9 at 5.0 eV. For light polarised in the direction in which the crystal conducts best, the ε₂ of the transitions between bands first reaches 1 at 0.87 eV. It stays under 1 from the plasmon up to 0.87 eV, which is a clear window of 0.01 eV, less than the transitions are smeared by.", "At 633 nm, depending on the polarisation, the reflectance runs from 19 to 29%, a contrast of 10 points.", "Between 0.5 and 5 eV, a small sphere of it in water absorbs with its most prominent peak at 0.76 eV, where its cross-section for each volume is 15 μm² per μm³ and ε is −3.6 + 1.9i for the polarisation that absorbs most. By 5 eV that cross-section has risen further, to 31. The sphere's plasmon needs ε₁ near −3.5 and a small ε₂.", "From 0.32 eV to 0.80 eV the crystal is hyperbolic: ε₁ is negative for one polarisation and positive for another, and in both larger in size than ε₂. The loss matters least at 0.53 eV, where ε is −18 + 5.1i along b and 10 + 0.79i nearly perpendicular to the ab plane. Its lower end is set by the positive ε₁, and just beyond it ε is 2.6 + 3.3i perpendicular to the ab plane. Its upper end is set by the negative ε₁, and just beyond it ε is −1.7 + 1.9i along b."]}, "run_times": {"this_property": ["r²SCAN single point with independent-particle optics (11 atoms, 384 k-points, 96-point k-mesh for the optics, 137 bands, k·p interpolation between the k-points): 30 s on 16 vCPUs (AMD EPYC)."]}}